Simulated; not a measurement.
{"formula": "RbInS2", "space_group": "C2/c", "property": "relaxed structure and ground state", "method": {"name": "PBEsol", "program": "VASP 6.6.1", "in_general": "The crystal is relaxed with density functional theory in VASP, a plane-wave PAW code, using PBEsol, a GGA functional, with spin. DFT starts from a learned potential's guess (PET-MAD or PET-OMat) where that lies near the starting structure, and from the starting structure too where the guess goes far. A few collinear magnetic orders are tried wherever a moment survives, and the relaxation keeps the starting symmetry unless such an order lowers it. All this is at 0 K, for perfectly ordered crystals, without zero-point energy, spin–orbit coupling, a Hubbard U or long-range dispersion forces. VASP gives the energies, forces and stresses, and our own optimiser moves the atoms and the cell, with the stress corrected for the finite cutoff."}, "values": {"volume_Å3_per_atom": 29.35, "density_g_per_cm3": 3.74, "formation_energy_eV_per_atom": -0.964, "band_gap_eV": 2.15, "least_direct_gap_eV": 2.15, "magnetic_order": "none"}, "structure": {"cell": {"a": 11.079, "b": 11.079, "c": 15.553, "beta": 100.29}, "sites": [["Rb", "8f", 0.0349, 0.1874, 0.3881], ["Rb", "8f", 0.2157, 0.4382, 0.1135], ["In", "8f", 0.1018, 0.1883, 0.66], ["In", "8f", 0.1467, 0.4368, 0.8402], ["S", "4e", 0, 0.4271, 0.25], ["S", "4e", 0, 0.9479, 0.25], ["S", "8f", 0.0466, 0.313, 0.9386], ["S", "8f", 0.2034, 0.0629, 0.5628], ["S", "8f", 0.2395, 0.1877, 0.2496]], "relaxed_in": "PBEsol", "starting_structure": "a measured one from the Crystallography Open Database", "before_relaxation": {"space_group": "C2/c", "cell": {"a": 11.065, "b": 11.064, "c": 15.58, "beta": 100.24}, "sites": [["Rb", "8f", 0.0349, 0.1875, 0.3878], ["Rb", "8f", 0.2155, 0.4381, 0.1122], ["In", "8f", 0.1018, 0.1883, 0.6598], ["In", "8f", 0.1467, 0.4367, 0.8404], ["S", "4e", 0, 0.4285, 0.25], ["S", "4e", 0, 0.9464, 0.25], ["S", "8f", 0.0467, 0.3128, 0.938], ["S", "8f", 0.2034, 0.0625, 0.5638], ["S", "8f", 0.2412, 0.1878, 0.2498]]}}, "measured": ["Measured at an unlisted temperature: a = 11.065 Å, b = 11.064 Å, c = 15.580 Å and β = 100.24° (Huang et al., Journal of Solid State Chemistry 178, 2128, 2005; COD 1535651). The relaxed volume is 0.1% larger. In the measured cell, the relaxed fractional coordinates put every atom within 0.02 Å of its measured place."], "notes_on_the_results": {"notes": ["Relaxed RbInS₂: space group C2/c, 32 atoms in the primitive cell, 29.35 Å³ per atom, 3.74 g/cm³", "Neighbours: Rb1 has 8 S (6 at 3.30 to 3.40 and 2 at 3.98 to 4.00 Å) and 2 Rb at 3.91 and 3.92 Å. Rb2 has 8 S (6 at 3.32 to 3.47 and 2 at 3.98 to 4.01 Å), 2 Rb at 3.91 and 3.92 Å and 2 In at 3.99 Å. In1 and In2 have 4 S at 2.46 to 2.47 Å [InS₄ tetrahedron, angles 105 to 112°]. S1, S2 and S5 have 2 In at 2.46 Å (104 to 105° apart) and 4 Rb at 3.39 to 3.47 Å. S3 and S4 have 2 In at 2.46 to 2.47 Å (105 to 106° apart) and 4 Rb (2 at 3.30 to 3.33 and 2 at 3.98 to 4.01 Å). The shortest In–In distance is 3.89 Å.", "Formation energy: −0.964 eV per atom, from bcc Rb (space group Im-3m), tetragonal In (space group I4/mmm) and orthorhombic S₈ (space group Fddd).", "Magnetism: no moments survive from a start with parallel spins.", "Band gap (PBEsol): 2.15 eV, direct, at Γ. The valence bands are as high at a point near k = (0.12, 0.13, −0.04), to within 0.01 eV. Here k is in the reciprocal axes of the conventional cell."]}, "run_times": {"this_calculation": ["The learned potential PET-MAD, first guess at the structure, which DFT may not use (32 atoms): 13 s on 4 vCPUs (AMD EPYC).", "VASP, PBEsol single point, 2 runs (32 atoms): 2.8 min (9 k-points, spin-polarised, light settings) and 6.8 min (24 k-points) on 32 vCPUs (AMD EPYC).", "The learned potential PET-OMat, finite-difference Hessian to precondition DFT's relaxation (32 atoms): 13 s on 4 vCPUs (Intel Xeon).", "VASP, PBEsol relaxation (32 atoms, 9 k-points, 3 steps): 6.8 min on 32 vCPUs (AMD EPYC).", "VASP, PBEsol single point with band energies (32 atoms, 12 k-points, bands at 78 k-points): 70 min on 32 vCPUs (AMD EPYC).", "Together these used 46 vCPU-hours."]}}